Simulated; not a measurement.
{"formula": "La3NiPt2In3", "space_group": "P-62m", "property": "relaxed structure and formation energy", "method": {"name": "r²SCAN", "program": "our DFT code", "known_error": "On alloys and other crystals with few anions or none in our tests, it missed measured formation enthalpies by 0.05 eV per atom and volumes by 1.5% on average. Its competing phases and elements may have used any of our builds. Put on one zero, their energies agreed within 0.13 meV per atom in nine of ten, but about one magnetic run in fifty ended in another state."}, "notes": ["A learned potential took the relaxation's first steps, and DFT finished it. No distortion of lower symmetry was looked for, except any that an order of spins or orbitals brings, so the crystal may be unstable against one.", "The values with spin–orbit coupling rest on a further run, with no atom moved. All the others leave it out. In our tests on six compounds, our DFT code and VASP differed by 0.01 eV per atom on average in the coupling's effect on the formation energy.", "The hull is built from a list of measured and predicted phases of these elements, in the same method. Most of those were relaxed by a learned potential and then loosely by DFT, which in a few left the potential's cell as it was.", "In our tests the cohesive energies of 22 transition metals missed by 0.4 eV per atom on average, and a compound carries its elements' errors in proportion.", "The states at the Fermi level are averaged over about 0.1 eV.", "Our list of phases has no other structure of this formula, so none was compared."], "structure": {"cell": {"a": 7.768, "c": 4.046}, "sites": [["La", "3f", 0.4159, 0, 0], ["Ni", "1a", 0, 0, 0], ["Pt", "2d", "1/3", "2/3", 0.5], ["In", "3g", 0.7642, 0, 0.5]], "relaxed_in": "r²SCAN", "before_relaxation": {"source": "a guess, made by putting other elements into another crystal's structure, and relaxing or resizing it with learned potentials", "space_group": "P-62m", "cell": {"a": 7.742, "c": 4.057}, "sites": [["La", "3f", 0.4155, 0, 0], ["Ni", "1a", 0, 0, 0], ["Pt", "2d", "1/3", "2/3", 0.5], ["In", "3g", 0.7641, 0, 0.5]]}}, "values": {"formation_energy_eV_per_atom": -0.932, "energy_above_hull_meV_per_atom": 0, "cohesive_energy_eV_per_atom": 4.82, "band_gap_eV": 0.0, "states_at_fermi_level_per_eV_per_atom": 0.91, "unenhanced_sommerfeld_coefficient_mJ_per_K2_per_mol_of_atoms": 2.13, "density_g_per_cm3": 9.5, "volume_Å3_per_atom": 23.49, "magnetic_order": "none", "formation_energy_with_spin_orbit_eV_per_atom": -0.921, "band_gap_with_spin_orbit_eV": 0.0, "states_at_fermi_level_with_spin_orbit_per_eV_per_atom": 0.85, "dimensions_of_bonding": 3, "is_polar": false, "nearest_neighbours_Å": {"Ni–In": 2.73, "Pt–In": 3.04, "La–Pt": 3.09}, "neighbours": {"La": "4 Pt at 3.09 Å, 1 Ni at 3.23 Å and 6 In (2 at 3.38 and 4 at 3.46 Å)", "Ni": "6 In at 2.73 Å and 3 La at 3.23 Å", "Pt": "3 In at 3.04 Å and 6 La at 3.09 Å", "In": "2 Ni at 2.73 Å (96° apart), 2 Pt at 3.04 Å, 2 In at 3.17 Å and 6 La (2 at 3.38 and 4 at 3.46 Å)"}, "lowest_mixture_of_other_formulas": [{"formula": "LaPtIn", "space_group": "P-62m", "share_of_atoms": 0.667, "formation_energy_eV_per_atom": -1.104, "structure_is_from": "the Materials Project"}, {"formula": "LaNiIn", "space_group": "C2/m", "share_of_atoms": 0.333, "formation_energy_eV_per_atom": -0.543, "structure_is_from": "OQMD"}], "energy_above_that_mixture_meV_per_atom": -15}, "notes_on_the_results": {"notes": ["The formation energy is relative to double hcp La, ferromagnetic fcc Ni, fcc Pt and tetragonal In.", "The relaxed crystal is itself among the listed phases, one built by analogy with a form of La₃PdPt₂In₃.", "No lower state came from starting with parallel or opposed spins."]}, "run_times": {"relaxation_and_ground_state": ["The learned potential PET-OMat, first guess at the structure, which DFT may not use (9 atoms): 11 s on 4 vCPUs (AMD EPYC).", "Our DFT code, r²SCAN single point, 12 runs (9 atoms): from 10 s (225 k-points, light settings) to 29 s (588 k-points) on 4 vCPUs (AMD EPYC), summing to 4.3 min.", "Our DFT code, r²SCAN single point, 5 runs (18 atoms, spin-polarised, light settings): from 13 s (5×5×5 k-mesh) to 41 s (180 k-points) on 16 vCPUs (AMD EPYC), summing to 2.1 min.", "Our DFT code, r²SCAN relaxation (9 atoms, 225 k-points, 5 steps): 28 s on 4 vCPUs (AMD EPYC).", "Our DFT code, r²SCAN relaxation (9 atoms, 588 k-points, 4 steps): 16 s on 16 vCPUs (AMD EPYC).", "Our DFT code, r²SCAN single point with band energies (9 atoms, 250 k-points, bands at 120 k-points): 13 s on 16 vCPUs (AMD EPYC).", "Our DFT code, r²SCAN single point with density of states (9 atoms, 112 k-points, 896-point k-mesh for the density of states): 22 s on 4 vCPUs (AMD EPYC).", "Our DFT code, r²SCAN+SOC single point with density of states (9 atoms, 112 k-points, 896-point k-mesh for the density of states): 28 s on 16 vCPUs (AMD EPYC).", "Together these used 70 vCPU-minutes."]}}